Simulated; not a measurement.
{"material": "K₀.₅Ag₀.₅TaO₃/K₀.₅Na₀.₅Ta₀.₂₅Nb₀.₇₅O₃ on PbSn₀.₅Ti₀.₅O₃(001)", "family": "junctions of perovskite oxides", "design": {"substrate": "PbSn0.5Ti0.5O3", "face": "001", "first": "K0.5Ag0.5TaO3", "second": "K0.5Na0.5Ta0.25Nb0.75O3"}, "junction": "K₀.₅Ag₀.₅TaO₃/K₀.₅Na₀.₅Ta₀.₂₅Nb₀.₇₅O₃ on PbSn₀.₅Ti₀.₅O₃(001)", "structure": "perovskite", "substrate": "PbSn₀.₅Ti₀.₅O₃", "face": "(001)", "method": {"program": "dft", "version": "0.2.0 for most permittivities and relaxations of superlattices", "settings": "PAW at 520 eV. Each layer is relaxed in r²SCAN as a strained bulk crystal. Its band edges are those of a dielectric-dependent hybrid, which is PBE0 with its share of exact exchange set once to the inverse of the layer's electronic permittivity in r²SCAN. r²SCAN adds the shifts from a finer k-mesh and from spin–orbit coupling. The potentials at the atoms of an r²SCAN superlattice line up the two layers, whose middles are held while the interfaces relax, and the barriers are the mean of its two interfaces'."}, "check_against_measurements": {"summary": "The barrier for holes was compared with five measured junctions (Schafranek et al., 2011; Treske et al., 2015; Baniecki et al., 2017; Kim et al., 2019; Hoffmann et al., 2026), which are too few for a verdict. Two of the five are photoemission values that their authors think 0.3 and 0.4 eV too small, and two more junctions were left out since laboratories disagree. Its mean error was 0.58 eV in a value, more than the measured values' mean size of 0.34 eV, and 0.43 eV in a change between two junctions, which beats predicting no change (0.73 eV) only through one of the five. Two barriers calculated as 1.1 eV were measured as 0.16 and 0.30 eV, and one calculated as −0.54 eV as 0.15 eV. HSE06, which hadn't been chosen beforehand, did better on the same five, with 0.37 eV in a value and 0.16 eV in a change. The barrier for electrons did worse than predicting no change, with a mean error of 1.2 eV on six junctions, whose values were derived from valence offsets and gaps, or from tunnelling fits that their authors call underestimates (Kim et al., 2017 and 2019; Cho et al., 2021). Alloys and the gaps are unchecked.", "properties": {"barrier for holes": {"bar": "missed, with too few cases, an error in a change of 0.43 eV, against a bar of 0.35 and 0.73 for predicting no change, and an error in a value of 0.58 eV, against a bar of 0.17", "least_change_taken_as_resolved": "0.75 eV"}}, "failed": {"barrier for electrons": "an error in a change of 0.83 eV, against a bar of 0.13 and 0.27 for predicting no change"}}, "warnings": "An alloy is one small ordered cell, the interfaces are undoped, and the atoms don't vibrate. Whether a layer could be grown, or would relax its strain, separate or take another structure, is untested. Each bulk layer keeps a centre of inversion, so a ferroelectric is calculated unpolarised. The superlattice's free planes can polarise. In five junctions with a titanate, barring their moves in the plane changed the r²SCAN line-up by up to 0.05 eV. Relaxed in the DFT code's r²SCAN, eleven alloys' lattice constants lay from 0.1% below to 0.8% above the interpolated ones, so an alloy's strains can be out by that much. Two B cations in equal amounts are in rock-salt order, whose gap may be far from a random alloy's. The layers share an AO plane at one interface and a BO₂ plane at the other, and the barriers are the mean of the two. Those planes leave no charge even where the cations' valences differ, so any electron gas is left out.", "definitions": "The barrier for electrons is the second layer's conduction edge less the first's, and that for holes is the first's valence edge less the second's. Of the four methods, the last is the result, and the only one that the check against measurements speaks of. The substrate only sets the lattice in the plane. Strain is positive under tension, against a lattice that in an alloy is interpolated linearly between calculated ones.", "barriers_from_the_first_layer_into_the_second_eV": {"r²SCAN": {"electrons": -0.647, "holes": 0.097}, "HSE06": {"electrons": -0.715, "holes": 0.086}, "dielectric-dependent hybrid": {"electrons": -0.713, "holes": 0.078}, "that hybrid with spin–orbit coupling": {"electrons": -0.585, "holes": 0.086}}, "calculated_alignment": "between straddling and staggered, as one barrier is under 0.1 eV", "layers": [{"material": "K₀.₅Ag₀.₅TaO₃", "is_an_ordered_model_of_an_alloy": true, "strains_along_the_cell_vectors_in_the_plane_percent": [1.14, 1.14], "principal_strains_in_the_plane_percent": [1.14, 1.14], "strain_along_the_growth_percent": 0.08, "mean_bonds_A": {"Ta–O": 1.995}, "mean_B_O_B_angles_degrees": {"in the plane": 179.9, "across the plane": 179.9}, "electronic_permittivity_r2scan": 5.33, "share_of_exact_exchange": 0.187, "orbitals_of_the_edges_r2scan": {"valence": {"O 2p": 0.837, "Ag 4d": 0.162}, "conduction": {"Ta 5d": 0.98, "Ag 4d": 0.019}}, "gap_eV": {"r²SCAN": 2.553, "HSE06": 3.52, "dielectric-dependent hybrid": 3.721, "that hybrid with spin–orbit coupling": 3.566}, "structure_before_relaxing_A": {"symbols": ["O", "O", "O", "O", "O", "O", "O", "O", "O", "O", "O", "O", "Ta", "Ta", "Ta", "Ta", "K", "Ag", "K", "Ag"], "cell": [[5.662, 0.0, 0.0], [0.0, 5.662, 0.0], [0.0, 0.0, 7.863184]], "positions": [[1.27395, 1.55705, -0.196574], [4.10495, 1.27395, 0.196574], [1.55705, 4.38805, -0.196574], [4.38805, 4.10495, 0.196574], [0.283108, 0.0, 1.965796], [2.547892, 2.831, 1.965796], [1.27395, 1.55705, 4.128166], [4.10495, 1.27395, 3.735018], [1.55705, 4.38805, 4.128166], [4.38805, 4.10495, 3.735018], [-0.283108, 0.0, 5.897388], [3.114108, 2.831, 5.897388], [0.0, 0.0, 0.0], [2.831, 2.831, 0.0], [0.0, 0.0, 3.931592], [2.831, 2.831, 3.931592], [2.831, 0.0, 1.965796], [0.0, 2.831, 1.965796], [2.831, 0.0, 5.897388], [0.0, 2.831, 5.897388]]}, "structure_after_relaxing_A": {"symbols": ["O", "O", "O", "O", "O", "O", "O", "O", "O", "O", "O", "O", "Ta", "Ta", "Ta", "Ta", "K", "Ag", "K", "Ag"], "cell": [[5.662, 0.0, 0.0], [0.0, 5.662, 0.0], [0.0, 0.0, 7.92335]], "positions": [[1.416216, 1.414777, 7.924141], [4.247099, 1.416091, -3.1e-05], [1.414901, 4.245909, 7.923381], [4.245784, 4.247223, -0.000791], [-0.001006, -0.000302, 1.980837], [2.83256, 2.831033, 1.980837], [1.416216, 1.414777, 3.960884], [4.247099, 1.416091, 3.961706], [1.414901, 4.245909, 3.961644], [4.245784, 4.247223, 3.962466], [5.663006, 0.000302, 5.942512], [2.82944, 2.830967, 5.942512], [0.0, 0.0, 0.0], [2.831, 2.831, 0.0], [0.0, 0.0, 3.961675], [2.831, 2.831, 3.961675], [2.830617, -0.000367, 1.980837], [0.000721, 2.830795, 1.980837], [2.831383, 0.000367, 5.942512], [-0.000721, 2.831205, 5.942512]]}}, {"material": "K₀.₅Na₀.₅Ta₀.₂₅Nb₀.₇₅O₃", "is_an_ordered_model_of_an_alloy": true, "strains_along_the_cell_vectors_in_the_plane_percent": [1.65, 1.65], "principal_strains_in_the_plane_percent": [1.65, 1.65], "strain_along_the_growth_percent": 0.51, "mean_bonds_A": {"Ta–O": 1.993, "Nb–O": 1.995}, "mean_B_O_B_angles_degrees": {"in the plane": 179.0, "across the plane": 180.0}, "electronic_permittivity_r2scan": 5.42, "share_of_exact_exchange": 0.185, "orbitals_of_the_edges_r2scan": {"valence": {"O 2p": 1.0}, "conduction": {"Ta 5d": 0.012, "Nb 4d": 0.987}}, "gap_eV": {"r²SCAN": 2.004, "HSE06": 2.891, "dielectric-dependent hybrid": 3.086, "that hybrid with spin–orbit coupling": 3.066}, "structure_before_relaxing_A": {"symbols": ["O", "O", "O", "O", "O", "O", "O", "O", "O", "O", "O", "O", "Ta", "Nb", "Nb", "Nb", "K", "Na", "K", "Na"], "cell": [[5.662, 0.0, 0.0], [0.0, 5.662, 0.0], [0.0, 0.0, 7.800944]], "positions": [[1.27395, 1.55705, -0.195003], [4.10495, 1.27395, 0.195003], [1.55705, 4.38805, -0.195003], [4.38805, 4.10495, 0.195003], [0.28313, 0.0, 1.950236], [2.54787, 2.831, 1.950236], [1.27395, 1.55705, 4.095475], [4.10495, 1.27395, 3.705469], [1.55705, 4.38805, 4.095475], [4.38805, 4.10495, 3.705469], [-0.28313, 0.0, 5.850708], [3.11413, 2.831, 5.850708], [0.0, 0.0, 0.0], [2.831, 2.831, 0.0], [0.0, 0.0, 3.900472], [2.831, 2.831, 3.900472], [2.831, 0.0, 1.950236], [0.0, 2.831, 1.950236], [2.831, 0.0, 5.850708], [0.0, 2.831, 5.850708]]}, "structure_after_relaxing_A": {"symbols": ["O", "O", "O", "O", "O", "O", "O", "O", "O", "O", "O", "O", "Ta", "Nb", "Nb", "Nb", "K", "Na", "K", "Na"], "cell": [[5.662, 0.0, 0.0], [0.0, 5.662, 0.0], [1e-05, -2e-06, 7.917893]], "positions": [[1.402019, 1.425929, 7.917419], [4.259995, 1.425933, 0.000133], [1.402016, 4.236065, 7.917759], [4.259991, 4.236069, 0.000474], [0.00039, 0.000294, 1.979297], [2.830486, 2.830778, 1.978825], [1.403112, 1.428232, 3.959424], [4.258901, 1.428239, 3.958811], [1.403109, 4.233759, 3.959082], [4.258898, 4.233766, 3.958469], [5.66162, -0.000296, 5.938596], [2.831524, 2.83122, 5.939068], [0.0, 0.0, 0.0], [2.831, 2.831, 0.0], [5e-06, -1e-06, 3.958946], [2.831005, 2.830999, 3.958946], [2.830998, 7e-06, 1.982896], [1.7e-05, 2.83097, 1.984577], [2.831012, -9e-06, 5.934997], [-7e-06, 2.831028, 5.933316]]}}], "superlattice": {"thicknesses_A": {"K₀.₅Ag₀.₅TaO₃": 21.8, "K₀.₅Na₀.₅Ta₀.₂₅Nb₀.₇₅O₃": 25.7}, "atoms_held": [1, 3, 6, 8, 11, 14, 17, 20, 23, 26, 29, 31, 34, 36, 39, 42, 45, 48, 51, 53, 56, 59, 63, 66, 70, 73, 76, 79, 82, 85, 89, 92, 95, 98, 102, 105, 108, 111, 115, 118], "structure_before_relaxing_A": {"symbols": ["O", "O", "O", "O", "O", "O", "O", "O", "O", "O", "O", "O", "O", "O", "O", "O", "O", "O", "O", "O", "O", "O", "O", "O", "O", "O", "O", "O", "O", "O", "O", "O", "O", "Ta", "Ta", "Ta", "Ta", "Ta", "Ta", "Ta", "Ta", "Ta", "Ta", "Ta", "K", "K", "K", "Ag", "Ag", "Ag", "K", "K", "Ag", "Ag", "Ag", "O", "O", "O", "O", "O", "O", "O", "O", "O", "O", "O", "O", "O", "O", "O", "O", "O", "O", "O", "O", "O", "O", "O", "O", "O", "O", "O", "O", "O", "O", "O", "O", "O", "O", "O", "O", "O", "O", "O", "Ta", "Ta", "Ta", "Nb", "Nb", "Nb", "Nb", "Nb", "Nb", "Nb", "Nb", "Nb", "Nb", "K", "K", "K", "Na", "Na", "Na", "K", "K", "K", "K", "Na", "Na", "Na"], "cell": [[5.662, 0.0, 0.0], [0.0, 5.662, 0.0], [3.3e-05, -6e-06, 47.522365]], "positions": [[1.416216, 1.414777, 0.000791], [1.416216, 1.414777, 7.924141], [1.416216, 1.414777, 15.847491], [4.247099, 1.416091, 7.923319], [4.247099, 1.416091, 15.846669], [1.414901, 4.245909, 3.1e-05], [1.414901, 4.245909, 7.923381], [1.414901, 4.245909, 15.846731], [4.245784, 4.247223, 7.922559], [4.245784, 4.247223, 15.845909], [5.660994, 5.661698, 1.980837], [5.660994, 5.661698, 9.904187], [5.660994, 5.661698, 17.827537], [2.83256, 2.831033, 1.980837], [2.83256, 2.831033, 9.904187], [2.83256, 2.831033, 17.827537], [1.416216, 1.414777, 3.960884], [1.416216, 1.414777, 11.884234], [1.416216, 1.414777, 19.807584], [4.247099, 1.416091, 3.961706], [4.247099, 1.416091, 11.885056], [4.247099, 1.416091, 19.808406], [1.414901, 4.245909, 3.961644], [1.414901, 4.245909, 11.884994], [1.414901, 4.245909, 19.808344], [4.245784, 4.247223, 3.962466], [4.245784, 4.247223, 11.885816], [4.245784, 4.247223, 19.809166], [0.001006, 0.000302, 5.942512], [0.001006, 0.000302, 13.865862], [2.82944, 2.830967, 5.942512], [2.82944, 2.830967, 13.865862], [2.82944, 2.830967, 21.789212], [-0.0, -0.0, 0.0], [5.662, -0.0, 7.92335], [5.662, -0.0, 15.8467], [2.831, 2.831, 7.92335], [2.831, 2.831, 15.8467], [5.662, -0.0, 3.961675], [5.662, -0.0, 11.885025], [5.662, -0.0, 19.808375], [2.831, 2.831, 3.961675], [2.831, 2.831, 11.885025], [2.831, 2.831, 19.808375], [2.830617, 5.661633, 1.980837], [2.830617, 5.661633, 9.904187], [2.830617, 5.661633, 17.827537], [0.000721, 2.830795, 1.980837], [0.000721, 2.830795, 9.904187], [0.000721, 2.830795, 17.827537], [2.831383, 0.000367, 5.942512], [2.831383, 0.000367, 13.865862], [5.661279, 2.831205, 5.942512], [5.661279, 2.831205, 13.865862], [5.661279, 2.831205, 21.789212], [1.402011, 1.425931, 23.768212], [1.402021, 1.425928, 31.686105], [1.402031, 1.425927, 39.603998], [4.259997, 1.425932, 23.768819], [4.260007, 1.42593, 31.686712], [4.260017, 1.425929, 39.604605], [4.259995, 1.425933, 0.000133], [1.402008, 4.236067, 23.768552], [1.402018, 4.236064, 31.686445], [1.402028, 4.236063, 39.604338], [4.259993, 4.236068, 23.76916], [4.260003, 4.236066, 31.687053], [4.260013, 4.236064, 39.604946], [4.259991, 4.236069, 0.000474], [0.000392, 0.000293, 25.747983], [0.000402, 0.000291, 33.665876], [0.000412, 0.000289, 41.583769], [2.830488, 2.830778, 25.747511], [2.830498, 2.830776, 33.665404], [2.830508, 2.830774, 41.583297], [1.403114, 1.428232, 27.72811], [1.403124, 1.42823, 35.646003], [1.403134, 1.428228, 43.563896], [4.258903, 1.428239, 27.727497], [4.258913, 1.428237, 35.64539], [4.258923, 1.428234, 43.563283], [1.403111, 4.233758, 27.727768], [1.403121, 4.233756, 35.645661], [1.403131, 4.233755, 43.563554], [4.2589, 4.233766, 27.727155], [4.25891, 4.233764, 35.645048], [4.25892, 4.233762, 43.562941], [5.661612, 5.661706, 21.789389], [5.661622, 5.661704, 29.707282], [5.661632, 5.661701, 37.625175], [5.661642, 5.6617, 45.543068], [2.831526, 2.831219, 29.707754], [2.831536, 2.831217, 37.625647], [2.831546, 2.831216, 45.54354], [5.662002, -1e-06, 23.768686], [5.662012, -3e-06, 31.686579], [5.662022, -5e-06, 39.604472], [2.831002, 2.831, 23.768686], [2.831012, 2.830998, 31.686579], [2.831022, 2.830996, 39.604472], [2.831, 2.831, 0.0], [5.662007, -2e-06, 27.727632], [5.662017, -4e-06, 35.645525], [5.662027, -6e-06, 43.563418], [2.831007, 2.830998, 27.727632], [2.831017, 2.830996, 35.645525], [2.831027, 2.830994, 43.563418], [2.831, 6e-06, 25.751582], [2.83101, 4e-06, 33.669475], [2.83102, 2e-06, 41.587368], [1.9e-05, 2.83097, 25.753263], [2.9e-05, 2.830968, 33.671156], [3.9e-05, 2.830966, 41.589049], [2.831004, 5.661992, 21.78579], [2.831014, 5.66199, 29.703683], [2.831024, 5.661988, 37.621576], [2.831034, 5.661986, 45.539469], [5.661995, 2.831028, 29.702002], [5.662005, 2.831026, 37.619895], [5.662015, 2.831024, 45.537788]]}, "structure_after_relaxing_A": {"symbols": ["O", "O", "O", "O", "O", "O", "O", "O", "O", "O", "O", "O", "O", "O", "O", "O", "O", "O", "O", "O", "O", "O", "O", "O", "O", "O", "O", "O", "O", "O", "O", "O", "O", "Ta", "Ta", "Ta", "Ta", "Ta", "Ta", "Ta", "Ta", "Ta", "Ta", "Ta", "K", "K", "K", "Ag", "Ag", "Ag", "K", "K", "Ag", "Ag", "Ag", "O", "O", "O", "O", "O", "O", "O", "O", "O", "O", "O", "O", "O", "O", "O", "O", "O", "O", "O", "O", "O", "O", "O", "O", "O", "O", "O", "O", "O", "O", "O", "O", "O", "O", "O", "O", "O", "O", "O", "Ta", "Ta", "Ta", "Nb", "Nb", "Nb", "Nb", "Nb", "Nb", "Nb", "Nb", "Nb", "Nb", "K", "K", "K", "Na", "Na", "Na", "K", "K", "K", "K", "Na", "Na", "Na"], "cell": [[5.662, 0.0, 0.0], [0.0, 5.662, 0.0], [3.3e-05, -6e-06, 47.522365]], "positions": [[1.404102, 1.420181, -0.015308], [1.416216, 1.414777, 7.924141], [1.41617, 1.414954, 15.847244], [4.247099, 1.416091, 7.923319], [4.246477, 1.41556, 15.845923], [1.404281, 4.241558, -0.015238], [1.414901, 4.245909, 7.923381], [1.415589, 4.246766, 15.846941], [4.245784, 4.247223, 7.922559], [4.245889, 4.247336, 15.845655], [5.658432, 5.661831, 1.980653], [5.660994, 5.661698, 9.904187], [5.661456, 5.661952, 17.827435], [2.826094, 2.831039, 1.98143], [2.83256, 2.831033, 9.904187], [2.832035, 2.831288, 17.826456], [1.414018, 1.414849, 3.960455], [1.416216, 1.414777, 11.884234], [1.41663, 1.415065, 19.808379], [4.244033, 1.415392, 3.960609], [4.247099, 1.416091, 11.885056], [4.246648, 1.415681, 19.809194], [1.413434, 4.246476, 3.960776], [1.414901, 4.245909, 11.884994], [1.416083, 4.246753, 19.808505], [4.243435, 4.247113, 3.960945], [4.245784, 4.247223, 11.885816], [4.246039, 4.247282, 19.809353], [-0.000437, 0.000335, 5.942315], [0.001006, 0.000302, 13.865862], [2.82954, 2.83069, 5.943261], [2.82944, 2.830967, 13.865862], [2.830867, 2.831229, 21.788283], [-0.008047, 3.7e-05, -0.001029], [5.662, 0.0, 7.92335], [5.662131, 0.000128, 15.846549], [2.831, 2.831, 7.92335], [2.830919, 2.831179, 15.84618], [5.65992, -3e-05, 3.961089], [5.662, 0.0, 11.885025], [5.662428, 0.000206, 19.808294], [2.828686, 2.830933, 3.962362], [2.831, 2.831, 11.885025], [2.831405, 2.831243, 19.806988], [2.826428, 5.662, 1.969231], [2.830617, 5.661633, 9.904187], [2.831079, 5.662138, 17.827791], [-0.007898, 2.830926, 1.975886], [0.000721, 2.830795, 9.904187], [-0.000147, 2.831002, 17.825065], [2.830327, 1.1e-05, 5.941873], [2.831383, 0.000367, 13.865862], [5.661618, 2.831152, 5.9444], [5.661279, 2.831205, 13.865862], [5.662909, 2.831561, 21.797068], [1.408483, 1.420371, 23.783679], [1.402021, 1.425928, 31.686105], [1.401725, 1.425614, 39.603625], [4.254593, 1.420463, 23.783217], [4.260007, 1.42593, 31.686712], [4.259458, 1.425686, 39.604644], [4.250238, 1.419873, -0.012857], [1.40851, 4.242176, 23.783762], [1.402018, 4.236064, 31.686445], [1.401689, 4.236028, 39.603777], [4.254537, 4.242115, 23.783291], [4.260003, 4.236066, 31.687053], [4.259475, 4.235959, 39.604859], [4.250322, 4.241598, -0.01276], [0.000333, 0.000344, 25.749445], [0.000402, 0.000291, 33.665876], [-0.000241, -0.000155, 41.583263], [2.831697, 2.831113, 25.749285], [2.830498, 2.830776, 33.665404], [2.828674, 2.830698, 41.582736], [1.403064, 1.428828, 27.729477], [1.403124, 1.42823, 35.646003], [1.40123, 1.427874, 43.562615], [4.259816, 1.428906, 27.729609], [4.258913, 1.428237, 35.64539], [4.257543, 1.428137, 43.561519], [1.403032, 4.233568, 27.729304], [1.403121, 4.233756, 35.645661], [1.401171, 4.233274, 43.562535], [4.259746, 4.233581, 27.729458], [4.25891, 4.233764, 35.645048], [4.257587, 4.23303, 43.561393], [5.662892, 5.662161, 21.788738], [5.662061, 5.661914, 29.707887], [5.661632, 5.661701, 37.625175], [5.657657, 5.661685, 45.542426], [2.831346, 2.831296, 29.70838], [2.831536, 2.831217, 37.625647], [2.831043, 2.830726, 45.542362], [5.662626, 0.000311, 23.770194], [5.662012, -3e-06, 31.686579], [5.661609, -0.000178, 39.604101], [2.831658, 2.831273, 23.770462], [2.831012, 2.830998, 31.686579], [2.830531, 2.830844, 39.604139], [2.822173, 2.83102, -0.001075], [5.662392, 0.000191, 27.729017], [5.662017, -4e-06, 35.645525], [5.660414, 5.66165, 43.562423], [2.831425, 2.831203, 27.728938], [2.831017, 2.830996, 35.645525], [2.829226, 2.830622, 43.562601], [2.831549, 0.000231, 25.760076], [2.83101, 4e-06, 33.669475], [2.829831, -0.000276, 41.586331], [0.000562, 2.831135, 25.762829], [2.9e-05, 2.830968, 33.671156], [-0.000451, 2.830673, 41.5902], [2.831632, 5.662274, 21.799251], [2.831222, 5.662106, 29.704791], [2.831024, 5.661988, 37.621576], [2.827769, 5.661766, 45.532714], [5.662248, 2.831397, 29.699225], [5.662005, 2.831026, 37.619895], [5.652496, 2.830232, 45.532257]]}}, "run_times": ["r²SCAN relaxation of a strained layer in the DFT code, 4 runs (20 atoms): 26 to 102 s each on 16 vCPUs (AMD EPYC, Intel Xeon).", "r²SCAN bands and permittivity of a strained layer in the DFT code, 2 runs (20 atoms): 64 to 147 s each on 16 vCPUs (AMD EPYC).", "r²SCAN, HSE06, dielectric-dependent hybrid and spin–orbit levels of a strained layer in the DFT code, 2 runs (20 atoms): 108 to 133 s each on 16 vCPUs (AMD EPYC).", "r²SCAN relaxation of the superlattice (120 atoms): 124 s on 16 vCPUs (AMD EPYC)."]}